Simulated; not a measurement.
{"formula": "CaScZn4", "space_group": "Pmmm", "property": "Bader charges", "method": {"name": "r²SCAN, with Bader's analysis of the density", "program": "our DFT code", "known_error": "In our tests on over 100 crystals, our DFT code's and VASP's mean charges of an element differed by 0.01 e in the median, and by about 0.3 e at most, in perchlorates, where our DFT code's match a calculation with all the electrons."}, "notes": ["A Bader charge is not an oxidation state: in a salt it's usually smaller, and in an alloy it also counts how the atoms share the space.", "Our own script averages the atoms' charges, and gives any maximum of the density on a bond between two like atoms of a non-metal or metalloid to those atoms.", "Electrons between the atoms, as in an electride, count as an atom's unless the density has a maximum there."], "values": {"mean_charges_e": {"Ca": 1.32, "Sc": 1.53, "Zn": -0.71}, "mean_basin_volumes_Å3": {"Ca": 13.5, "Sc": 12.5, "Zn": 21.6}}, "structure": {"cell": {"a": 3.321, "b": 4.398, "c": 7.706}, "sites": [["Ca", "1a", 0, 0, 0], ["Sc", "1g", 0, 0.5, 0.5], ["Zn", "2s", 0.5, 0, 0.3409], ["Zn", "2t", 0.5, 0.5, 0.1769]], "relaxed_in": "r²SCAN", "starting_structure": "a calculated one from the Alexandria database"}, "ground_state": {"method": "r²SCAN", "program": "our DFT code", "energy_above_hull_meV_per_atom": 46, "magnetic_order": "none"}, "run_times": {"this_property": ["Our DFT code, r²SCAN single point with Bader charges (6 atoms, 800 k-points): 26 s on 4 vCPUs (AMD EPYC)."]}}